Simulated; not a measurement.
{"step": "MoO2(CH3)I* → MoO2I* + CH3*", "face": "Mo(111)", "about": "Part of a network of reactions for the thermal atomic layer deposition of Mo on itself. The slab was cut from the crystal at rev-vdW-DF2's lattice (a = 3.149 Å), and is 9.7 Å thick, with its lowest 50% of atoms held. In rev-vdW-DF2 its surface energy is 8% above that of the lowest face that was tried, (110). In rev-vdW-DF2's tests of this slab with Cl, CO and an adatom, a finer k-mesh than the energies' moved an energy of adsorption by up to 0.03 eV (1.5%), a wider cell (where the site was the same) by 0.010 eV (0.6%), and more held layers by 0.06 eV (3.7%), where the percentages are of those energies' mean size.", "method": "Plane-wave PAW DFT in our DFT code. rev-vdW-DF2 made the structures and vibrations, from starts that learned potentials proposed, and r²SCAN+rVV10, optB88-vdW and RPBE are single points on those structures. optB88-vdW is close kin to rev-vdW-DF2, so their agreement shows little, and RPBE has no dispersion, so it binds large fragments too weakly. A star marks what is adsorbed. Each fragment is alone in its cell on a clean face, where a film that grows is crowded and rough. Energies are electronic, with no zero-point energy unless they say so. The slab is Mo84, with its lowest 42 atoms held, in a cell of 1.20 nm² by 25 Å, with a dipole correction. Its k-mesh is 2×2 shifted for structures and 3×3 shifted for energies, which are extrapolated from a Gaussian smearing of 0.2 eV. Each energy had a search for lower electronic states. rev-vdW-DF2's also tested for a magnet, and the other methods have spin only where it found one. Wavenumbers are with the slab held still, so by the reduced mass the stretch of a bond to one of its atoms is too low, by up to about half where that atom is much the lighter. Reactants and products are each at their lowest found, and apart, from runs that aren't among those timed here. Atoms count as bonded within 1.22 times the sum of their covalent radii plus 0.1 Å, and hollows of different stacking aren't told apart.", "search": "The learned potential PET-MAD began 18 scans and 40 guesses with the bonds half made, and refined the lowest, which it also tried at 24 other places. Another learned potential climbed from 32 copies of the lowest tops. DFT tried 2 of the lowest paths, and a lower one may exist. Moves between sites and conformers are taken to be faster than the step. One calculator jumped between all these structures, which is the likely cause of any warning on its trajectory's energy.", "known_errors": ["Against 15 barriers of small molecules on Ru, Rh, Ir and NiAl, derived from measurements (three are those of functionals that match molecular beams, one of them RPBE), the mean absolute error was 0.41 eV (46% of the mean size) in rev-vdW-DF2, 0.50 (55%) in r²SCAN+rVV10, 0.35 (39%) in optB88-vdW and 0.16 (18%) in RPBE. On average rev-vdW-DF2 put the 7 from the gas 0.56 eV (77%) too low, the 5 splittings on the surface 0.29 eV (31%) too low and the 3 recombinations 0.28 eV (22%) too high. In rev-vdW-DF2, 29 differences between them of over 0.2 eV (0.87 on average) were 58% off, and 86% had the right sign. So rev-vdW-DF2 missed our pass mark (0.2 eV and 25%, with differences under 50% off and 85% right in sign). RPBE met it. Trends between faces are barely tested. No measured case had a halogen, a precursor or a large ligand, or was on Mo or a silicide.", "In all 26 whole reactions that were checked against tabulated enthalpies (of metal halides, carbonyls and RuO₄), all four methods put the way from the gaseous precursor to the film too far uphill, by a mean 1.6 to 1.9 eV a molecule (47% to 57% of the mean size). Their spread doesn't show this error, and how it's shared among the steps is unknown.", "A random 162 steps were searched again on PET-MAD alone, about three times as hard and from another seed. In rev-vdW-DF2 its top was over 0.1 eV lower (about 14% of a typical barrier) in 24, and that much higher in 11. Only 10 of the lower ones were converged saddles that lead to the products, and those were at most 0.5 eV lower.", "As a test of the program alone, VASP made r²SCAN+rVV10 single points on the same structures for 1099 steps of smaller fragments without spin. Its barriers differed from our DFT code's by a mean 0.004 eV (0.6% of their mean size), and by at most 0.03."], "outcome": "The top is a saddle that was converged on DFT's forces, with a negative curvature along its mode. DFT relaxations from its two sides gave the structures before and after it. Those could stop at 0.05 eV/Å, so either may be a shelf and no true minimum.", "top_above_the_reactants_eV": {"rev-vdW-DF2": 0.04, "r²SCAN+rVV10": 0.04, "optB88-vdW": -0.04, "RPBE": -0.02, "range": "0.08 eV, of values near zero (0.08 eV without RPBE)"}, "reaction_energy_eV": {"rev-vdW-DF2": -0.29, "r²SCAN+rVV10": -0.34, "optB88-vdW": -0.37, "RPBE": -0.42, "range": "0.13 eV, 37% of their mean size (0.08 eV without RPBE)", "signs": "agree"}, "rates": {"about": "By transition-state theory, at kT/h over the highest in free energy of the top and the two sides, with no tunnelling, diffusion or count of equivalent paths. Where two fragments meet, a constant is per site, and is to be multiplied by both coverages. The adsorbate's atoms vibrate harmonically on a rigid slab, with imaginary modes and those under 50 cm⁻¹ raised to that, which understates the entropy of what is loosely bound.", "°C": [200, 300, 400], "forward": {"rev-vdW-DF2_zero_point_change_to_the_top_eV": 0.0, "rev-vdW-DF2_prefactor_over_the_top_at_300_°C_per_s": "7.6e+12", "log10_rate_constant_per_s": {"rev-vdW-DF2": [12.5, 12.6, 12.7], "r²SCAN+rVV10": [12.5, 12.6, 12.6], "optB88-vdW": [13.0, 13.1, 13.1], "RPBE": [13.0, 13.1, 13.1], "range": [0.5, 0.5, 0.5], "range_without_RPBE": [0.5, 0.5, 0.5]}}, "backward": {"rev-vdW-DF2_zero_point_change_to_the_top_eV": -0.02, "rev-vdW-DF2_prefactor_over_the_top_at_300_°C_per_s": "4.1e+12", "log10_rate_constant_per_s": {"rev-vdW-DF2": [9.3, 9.9, 10.3], "r²SCAN+rVV10": [8.7, 9.4, 9.9], "optB88-vdW": [8.9, 9.7, 10.2], "RPBE": [8.4, 9.3, 9.8], "range": [0.9, 0.6, 0.5], "range_without_RPBE": [0.6, 0.5, 0.4]}}}, "in_rev-vdW-DF2": {"apart": {"MoO2(CH3)I*": "Mo to 7 Mo; C to 2 Mo; I to 3 Mo; O to 2 Mo; O to 1 Mo", "MoO2I*": "Mo to 7 Mo; I to 1 Mo; O to 2 Mo (×2)", "CH3*": "C to 3 Mo"}, "along_the_path": {"before": {"eV_against_the_top_on_the_structures_mesh": -0.03, "parting_Mo1–C2_Å": 2.55, "bonded": "Mo to 7 Mo; C to 2 Mo; I to 1 Mo; O to 2 Mo (×2)"}, "top": {"eV_against_the_top_on_the_structures_mesh": 0.0, "parting_Mo1–C2_Å": 2.84, "bonded": "Mo to 7 Mo; C to 2 Mo; I to 1 Mo; O to 2 Mo (×2)"}, "after": {"eV_against_the_top_on_the_structures_mesh": -0.22, "parting_Mo1–C2_Å": 3.5, "bonded": "Mo to 7 Mo; C to 3 Mo; H to 1 Mo; I to 1 Mo; O to 2 Mo (×2)"}}, "at_the_top": {"bonds_to_the_slab_Å": {"Mo1–Mo(s)": [2.5, 2.73, 2.81, 2.85, 2.96, 2.97, 3.15], "C2–Mo(s)": [2.38, 2.4], "I6–Mo(s)": [2.71], "O7–Mo(s)": [2.0, 2.13], "O8–Mo(s)": [2.03, 2.1]}, "own_bonds_Å": {"C2–H3": 1.12, "C2–H4": 1.11, "C2–H5": 1.11, "Mo1–I6": 2.95, "Mo1–O7": 2.03, "Mo1–O8": 2.02}, "bader_charge_e": -2.17, "bader_charges_e": {"Mo1": 0.86, "C2": -0.45, "H3": 0.0, "H4": -0.02, "H5": -0.02, "I6": -0.38, "O7": -1.08, "O8": -1.07}, "work_function_eV": {"clean": 4.27, "with_it": 4.41}, "d_band_centre_of_the_bonded_atoms_when_clean_eV": -0.17, "largest_move_of_a_slab_atom_Å": 0.24, "wavenumbers_cm-1": "146i 38 56 120 142 154 161 204 275 291 338 351 415 421 434 526 540 592 1191 1293 1350 2742 2793 2815", "structure_Å": "Mo1 0.00 0.00 0.95; C2 2.32 1.48 1.66; H3 3.18 0.85 2.00; H4 2.69 2.51 1.85; H5 1.52 1.34 2.42; I6 -1.53 -1.68 2.83; O7 -1.59 1.22 1.25; O8 1.41 -1.41 1.25; Mo(s) 0.09 0.09 -1.54; Mo(s) 0.98 -2.35 -0.58; Mo(s) 1.80 2.05 -0.62; Mo(s) -2.46 0.60 -0.59; Mo(s) 2.66 -0.30 0.10; Mo(s) -1.71 -1.96 0.14; Mo(s) -0.75 2.61 0.07"}}, "notes": ["In optB88-vdW the top lies below the reactants or the products, so the barrier is only the rise to the higher of those."], "doubts": ["Some of these results are doubtful; see the notes after them."], "notes_on_the_results": {"doubts": ["MoO2I* has a pose 0.33 eV lower in rev-vdW-DF2 that counts as broken, though its Mo–I distance is only 3.57 Å, so its energy depends on where a bond is taken to end."]}, "run_times": ["a search for a fragment's poses with the learned potential PET-MAD (92 atoms): 1,221 s on 16 vCPUs (Intel Xeon).", "a search for a step's saddles with the learned potential PET-MAD (92 atoms): 991 s on 16 vCPUs (AMD EPYC).", "rev-vdW-DF2 search for a saddle and its ends in our DFT code, with the learned potential PET-MAD choosing the steps (92 atoms): 2,291 s on 16 vCPUs (Intel Xeon).", "rev-vdW-DF2 relaxation of a slab in our DFT code (84 atoms): 71 s on 16 vCPUs (Intel Xeon).", "rev-vdW-DF2 single point on a slab in our DFT code, with a search for lower electronic states, 3 runs (84 to 92 atoms): 55 to 1,578 s each on 16 vCPUs (AMD EPYC, Intel Xeon).", "r²SCAN+rVV10 single point on a slab in our DFT code, with a search for lower electronic states, 2 runs (84 to 92 atoms): 183 to 524 s each on 16 vCPUs (AMD EPYC, Intel Xeon).", "optB88-vdW single point on a slab in our DFT code, with a search for lower electronic states, 2 runs (84 to 92 atoms): 81 to 160 s each on 16 vCPUs (Intel Xeon).", "RPBE single point on a slab in our DFT code, with a search for lower electronic states, 2 runs (84 to 92 atoms): 70 to 168 s each on 16 vCPUs (AMD EPYC, Intel Xeon).", "searches for saddles and their ends with a learned potential, and not DFT (92 atoms): 18 s on one shared H100.", "rev-vdW-DF2 force constants of an adsorbate by finite differences in our DFT code, 2 runs (92 atoms): 636 to 1,628 s each on 16 vCPUs (AMD EPYC, Intel Xeon)."]}